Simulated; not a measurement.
{"formula": "YAsTe", "space_group": "Pnma", "property": "lattice thermal conductivity", "of": {"temperature_K": 600}, "method": {"name": "the phonons' Boltzmann equation with three-phonon, four-phonon and isotope scattering, and wave-like tunnelling between branches, on forces from r²SCAN+rVV10", "program": "The DFT code, phono3py 4.13 and FourPhonon 1.3, with our own scripts for the force constants", "known_error": "In our test of r²SCAN near 300 K on 44 crystals that are bonded in three dimensions, it lay typically 13% above single crystals' measured values and 50% above polycrystals', and one in ten was off by a factor of 2."}, "notes": ["The crystal is taken as perfectly ordered, and any mixing of its elements on one kind of site, as in a solid solution, would usually lower the conductivity, and greatly if their masses differ widely.", "The conductivity is a mean over directions, for the perfect lattice as it is at 0 K, whether or not that survives to this temperature.", "The force constants were fitted to the forces in 118 randomly displaced supercells, with Born charges found by perturbation theory with r²SCAN.", "The strongest bonds set the cubic forces' share, which says little of a loosely held atom.", "The carriers' medians are weighted by the heat that each mode carries, and that of the free path needn't be the product of the other two. These medians follow whichever modes still carry the heat, so more scattering can raise them.", "Branches are counted from the lowest at each wavevector.", "The phonons' mesh has 735 wavevectors, and a listed mode's share of the heat is that of all its equivalent wavevectors together. The modes nearest Γ also stand for the longer waves that the mesh misses, so their shares, and those of the lowest frequencies, depend on the mesh.", "Tunnelling between branches is in the conductivity, and is left out of the shares of the heat and of the medians.", "Wavevectors q are in the reciprocal axes of the conventional cell.", "The values leave out spin–orbit coupling."], "caution": "The crystal's structure or ground state is in some doubt; see the notes after the results.", "structure": {"cell": {"a": 7.527, "b": 4.043, "c": 9.901}, "sites": [["Y", "4c", 0.2308, 0.25, 0.1587], ["As", "4c", 0.096, 0.25, 0.4607], ["Te", "4c", 0.085, 0.25, 0.8516]], "relaxed_in": "r²SCAN+rVV10", "starting_structure": "a calculated one, made by putting other elements into a structure from the Materials Project or the Crystallography Open Database and relaxing it with the learned potential PET-OMat"}, "values": {"conductivity_W_per_m_K": 2.8, "conductivity_by_axis_W_per_m_K": {"a": 2.6, "b": 3.5, "c": 2.1}, "isotopically_pure_conductivity_W_per_m_K": 2.8, "conductivity_in_100_nm_grains_W_per_m_K": 2.2, "conductivity_by_axis_within_one_100_nm_grain_W_per_m_K": {"a": 2.1, "b": 2.9, "c": 1.7}, "frequency_below_which_heat_is_carried_in_100_nm_grains_cm-1": {"50%": 69, "90%": 132}, "percent_of_heat_by_the_lowest_three_branches_in_100_nm_grains": 53, "lattice_thermal_diffusivity_mm2_per_s": 1.7, "isochoric_heat_capacity_MJ_per_m3_K": 1.63, "heat_carriers": {"median_free_path_nm": 14, "median_speed_km_per_s": 2.3, "median_lifetime_ps": 5.5, "percent_of_heat_capacity_that_carries_half_the_heat": 2.2}, "frequency_below_which_heat_is_carried_cm-1": {"50%": 60, "90%": 125}, "percent_of_heat_by_frequency_cm-1": {"0 to 20": 5, "20 to 40": 24, "40 to 60": 21, "60 to 80": 18, "80 to 100": 12, "100 to 120": 9, "120 to 140": 5, "140 to 160": 3, "over 160": 3}, "percent_of_heat_by_branch": {"1": 22, "2": 16, "3": 24, "4": 5, "5": 5, "6": 2, "7 to 36": 27}, "modes_that_carry_the_most_heat": [{"branch": 3, "at": "q = (0, 1/15, 0)", "equivalent_wavevectors": 2, "frequency_cm-1": 25, "speed_km_per_s": 4.5, "lifetime_ps": 53, "percent_of_heat": 2.8}, {"branch": 3, "at": "q = (1/7, 0, 0)", "equivalent_wavevectors": 2, "frequency_cm-1": 27, "speed_km_per_s": 4.3, "lifetime_ps": 41, "percent_of_heat": 2.4}, {"branch": 3, "at": "q = (0, 1/15, 1/7)", "equivalent_wavevectors": 4, "frequency_cm-1": 33, "speed_km_per_s": 4.4, "lifetime_ps": 22, "percent_of_heat": 1.9}, {"branch": 3, "at": "q = (1/7, 0, 1/7)", "equivalent_wavevectors": 4, "frequency_cm-1": 34, "speed_km_per_s": 4.2, "lifetime_ps": 20, "percent_of_heat": 1.8}, {"branch": 1, "at": "q = (1/7, 1/15, 1/7)", "equivalent_wavevectors": 8, "frequency_cm-1": 23, "speed_km_per_s": 2.4, "lifetime_ps": 32, "percent_of_heat": 1.6}, {"branch": 3, "at": "q = (1/7, 1/15, 1/7)", "equivalent_wavevectors": 8, "frequency_cm-1": 45, "speed_km_per_s": 4.5, "lifetime_ps": 8.5, "percent_of_heat": 1.4}, {"branch": 1, "at": "q = (1/7, 1/15, 0)", "equivalent_wavevectors": 4, "frequency_cm-1": 20, "speed_km_per_s": 2.4, "lifetime_ps": 49, "percent_of_heat": 1.4}, {"branch": 3, "at": "q = (0, 0, 1/7)", "equivalent_wavevectors": 2, "frequency_cm-1": 21, "speed_km_per_s": 4.4, "lifetime_ps": 31, "percent_of_heat": 1.3}], "heat_capacity_weighted_anharmonic_linewidth_percent_of_frequency": 1.7, "cubic_forces_at_classical_thermal_displacements_percent_of_harmonic": 22, "four_phonon_percent_of_heat_carrying_phonons_scattering": 9, "tunnelling_percent_of_conductivity": 6}, "ground_state": {"method": "r²SCAN+rVV10", "program": "dft", "energy_above_hull_meV_per_atom": 0, "magnetic_order": "none"}, "notes_on_the_results": {"notes": ["The conductivity would be 11% higher without four-phonon scattering, and 1% lower in the relaxation-time approximation.", "Our own correction for the longest sound waves, which phono3py's mesh samples poorly, gives 9% of the conductivity.", "The grains' walls are taken to scatter every phonon. The conductivity in grains includes 0.17 W/(m K) of tunnelling, which was calculated again with the walls' scattering added to the modes' widths. The values by axis within one grain include tunnelling.", "Tunnelling isn't calculated again for the mean values without four-phonon scattering and with one isotope of each element, but is held at 0.17 W/(m K).", "By the fitted force constants, the lowest optical mode at Γ is 73 cm⁻¹, moving the atoms mostly along b, with 57% of its kinetic energy on Te and 43% on Y; and the lowest mode of the waves that double the cell, at q = (0, 0, 1/2), is 42 cm⁻¹, moving the atoms mostly along a, with 44% of its kinetic energy on Te, 30% on Y and 25% on As. A mode can be low because its atoms are heavy, so these shares needn't show which atom is held most loosely.", "A separate calculation of its harmonic spectrum, by frozen waves, found no imaginary mode at its own wavevectors.", "The remaining notes are on the crystal's structure and ground state.", "In r²SCAN+rVV10, a gap as narrow as this crystal's is often half the real one, or less."]}, "run_times": {"this_property": ["Drawing of randomly displaced supercells: 2 s on 4 vCPUs (AMD EPYC).", "r²SCAN+rVV10 single point, 122 runs: from 7 s (36 atoms, 2×2×2 k-mesh) to 75 s (60 atoms, 2×2×2 k-mesh) on 16 vCPUs, summing to 53 min.", "r²SCAN DFPT permittivity and Born charges with their ground state (12 atoms, 126 k-points, 350-point k-mesh for the density and further k-points of its own for the field's response): 3.5 min on 16 vCPUs (Intel Xeon).", "phono3py and FourPhonon, phonon Boltzmann transport with three-phonon scattering and randomly sampled four-phonon processes, after a fit of force constants to given forces (12 atoms, 735 three-phonon q-points): 5.0 min on 16 vCPUs (AMD EPYC).", "Together these used 16 vCPU-hours."]}}